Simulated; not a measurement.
{"formula": "NaAg2IrBr8", "space_group": "P-1", "property": "orbital make-up of the electronic states", "method": {"name": "r²SCAN+rVV10, with Löwdin's projections of the states", "program": "our DFT code", "known_error": "In our tests on 61 crystals, our DFT code and VASP agreed within 0.05 eV on a centre and 1 point on a share nine times in ten, but another choice of orbitals often changes a share by 10 to 60% of itself, and typically moves a centre by 0.1 eV, or by 0.3 for an early metal's d and 0.7 for a metal's p."}, "notes": ["Our DFT code projects the states on free atoms' orbitals, made orthogonal by Löwdin's method, and our own script averages over energy, so counts and shares are approximate.", "A shell's centre is the mean energy of the middle 80% of its filled states, over all its element's atoms, and its marks are the means around their 10% and 90% points. Its count includes its share of the bonds, so a formally empty shell has one too.", "Energies are from the Fermi level, and states are counted down to −12 eV, or −17 for Br 4p. A shell may have gaps between its marks, so its centre is a mean and needn't be a level. Weight in a distant band can pull a mark far out, and the centre too.", "Densities of states are of both spins, and are converged to about 5%, except beside narrow peaks and in dips. Those at the Fermi level are averaged over about 0.1 eV, so beside a steep edge they take in its tail.", "The rest of the states lies in shells that aren't named, such as most elements' outer s, or in no orbital, as between the atoms. Most metals' empty p shells aren't projected on, so their neighbours' counts and shares take in part of that weight.", "These states are calculated without spin–orbit coupling, which would split Br 4p and Ir 5d.", "The remaining notes are on the crystal's structure and ground state.", "Without a U, r²SCAN+rVV10 can turn an insulating oxide or halide with moments into a metal.", "r²SCAN+rVV10 can give a metal moments that are too large, or that the real one lacks, and can choose the wrong order."], "values": {"filled_shells": {"Ag 4d": {"electrons_per_atom": 9.7, "centre_eV": -3.32, "lower_mark_eV": -4.6, "upper_mark_eV": -1.5}, "Ir 5d": {"electrons_per_atom": 7.5, "centre_eV": -2.5, "lower_mark_eV": -4.9, "upper_mark_eV": -0.3}, "Br 4p": {"electrons_per_atom": 5.3, "centre_eV": -2.6, "lower_mark_eV": -4.8, "upper_mark_eV": -0.7}}, "states_at_the_fermi_level_per_eV_per_atom": 0.23, "mean_states_per_eV_per_atom_in_ranges_from_the_fermi_level": {"−1.5 to 0 eV": 0.99, "−0.3 to 0 eV": 0.69, "0 to 0.3 eV": 0.48, "0 to 1.5 eV": 0.11}, "shares_at_the_fermi_level_percent": {"Br 4p": 65, "Ag 4d": 21, "Ir 5d": 12, "the rest": 1}, "states_at_the_fermi_level_per_eV_per_atom_of_its_element": {"Ag 4d": 0.3, "Ir 5d": 0.35, "Br 4p": 0.23}}, "structure": {"cell": {"a": 6.256, "b": 6.681, "c": 8.114, "alpha": 92.1, "beta": 93.7, "gamma": 108.46}, "sites": [["Na", "1a", 0, 0, 0], ["Ag", "2i", 0.0017, 0.5131, 0.2426], ["Ir", "1b", 0, 0, 0.5], ["Br", "2i", 0.2337, 0.2367, 0.3052], ["Br", "2i", 0.2426, 0.7709, 0.4875], ["Br", "2i", 0.252, 0.2249, 0.7342], ["Br", "2i", 0.2773, 0.7248, 0.9855]], "relaxed_in": "r²SCAN+rVV10", "starting_structure": "a calculated one from the Alexandria database"}, "ground_state": {"method": "r²SCAN+rVV10", "program": "our DFT code", "energy_above_hull_meV_per_atom": 13, "magnetic_order": "antiferromagnetic"}, "notes_on_the_results": {"notes": ["Within 1.5 eV of the Fermi level the density of states, per eV and atom and averaged over about 0.1 eV, is highest (1.47) at −1.30 eV. Within 1.5 eV of the Fermi level it is lowest (0.000) at +1.30 eV.", "The remaining notes are on the crystal's structure and ground state.", "Spin–orbit coupling takes the ground state's density of states at the Fermi level from 0.23 to 0.36 per eV per atom."]}, "run_times": {"this_property": ["Our DFT code, r²SCAN+rVV10 single point with density of states (24 atoms, 100 k-points, 504-point k-mesh for the density of states, spin-polarised): 4.8 min on 16 vCPUs (Intel Xeon)."]}}